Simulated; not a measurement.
{"title": "H₂O breaking the Si–O back bond of (*O)₂Si(OH)₂, with NH₃ as the proton's relay, on α-quartz SiO₂(0001) with 9.7 geminal silanols per nm²", "sort": "cleavage of a back bond", "process": "chemical etching, by neutral molecules or atoms in a vacuum, with no ions, light or solvent", "equation": "(*O)₂Si(OH)₂ + H₂O(g) + NH₃(g) → (*O)Si(OH)₃ + *OH + NH₃(g)", "notation": "A star marks an atom that is bound to the rest of the solid, a dot a dangling bond, and (g) one molecule or atom in the gas.", "surface": "α-quartz SiO₂(0001) with 9.7 geminal silanols per nm².", "molecules": ["H₂O, water", "NH₃, ammonia"], "series": [{"series": "A molecule breaks one of a surface atom's bonds (the proton's relay: NH₃; the surface: α-quartz SiO₂(0001) with 9.7 geminal silanols per nm²; the site: 1; the bond: to *O (a back bond); the atom's end groups: (OH)₂; the atom's bonds to the solid: 2)", "what_changes": "the etchant", "here": "H₂O"}, {"series": "A molecule breaks one of a surface atom's bonds (the etchant: H₂O; the surface: α-quartz SiO₂(0001) with 9.7 geminal silanols per nm²; the site: 1; the bond: to *O (a back bond); the atom's end groups: (OH)₂; the atom's bonds to the solid: 2)", "what_changes": "the proton's relay", "here": "NH₃"}, {"series": "A molecule breaks one of a surface atom's bonds (the etchant: H₂O; the proton's relay: NH₃; the surface: α-quartz SiO₂(0001) with 9.7 geminal silanols per nm²; the site: 1; the atom's end groups at first: (OH)₂; the kind of bond: one to the solid; the earlier steps' gas: H₂O)", "what_changes": "the number of earlier steps on that atom", "here": "0, (*O)₂Si(OH)₂, bond to *O (a back bond)"}], "method": {"slab": "The slab was cut from the bulk crystal, with five planes of Si. Its lowest layers are held at the bulk's places, and their cut bonds are capped with OH. Its top was annealed with the learned potential PET-MAD-S 1.6, and r²SCAN+rVV10 then chose among several forms. For this record DFT relaxed all but the 56 held atoms of the slab's 147 (Si₃₅H₂₈O₈₄), in a periodic cell of 12.88 by 12.88 Å at 120° (1.44 nm²) that is 27.5 Å high. The cell's sides and the held atoms' places were set beforehand, with our DFT code, another plane-wave PAW code.", "dft": "Plane-wave PAW DFT in VASP 6.6.1, with a cutoff of 500 eV, the Γ point alone, Gaussian smearing of 0.01 eV and a dipole correction. Each gas is one molecule in a box, at the same cutoff. The PAW datasets are VASP's H_GW, N_GW_new, O_GW_new and Si, whose projectors are applied in real space on slabs. Structures were converged on r²SCAN+rVV10's own forces, to 0.03 eV/Å unless a doubt says otherwise, by our optimiser, in which a learned potential only chooses the next point. Each energy is then a single point from a fresh start, with its total moment held at a whole number. Where a closed shell on a slab had orbitals that polarise easily, or a narrow gap, a start with opposed moments was tried too, and a triplet if that won, if the gap was narrow or, in r²SCAN+rVV10, if one atom had filled and empty levels close together. A molecule with a small gap was tried at other total moments. Other methods began from r²SCAN+rVV10's moments, and on a slab kept an open shell's total. The lowest state is given, and that search can miss a lower one. The values in HSE06-D3(BJ), rev-vdW-DF2 and RPBE are such single points on r²SCAN+rVV10's structures, and not those methods' own minima or saddles. RPBE has no dispersion term, so can put a state that dispersion binds, as it does a large adsorbed molecule, far too high. Short launches in RPBE start each run, seed its spins, and print the charges of r²SCAN+rVV10's orbitals, which they then hold still. Their energies and forces, of which VASP can warn, aren't used. HSE06's exact exchange is on VASP's coarser grid (PRECFOCK = Fast), which by an estimate puts about 1% of such cases off by 0.02 to 0.05 eV, or over 10% of a small value.", "search": "Paths were searched with the potential PET-MAD (PET-MAD-S 1.6, learned from r²SCAN without spin), with D3(BJ) added. From 2 choices of reacting atoms it relaxed 160 poses with the bonds half made, tried to climb from 11 of them to saddles, and drove the bonds from 16 other starts, and found 4 paths, repeats included. 5 of the lowest paths were then tried in DFT. The record gives one that runs downhill from the gas if there is one, and otherwise the lowest, preferring those without side reactions. Each saddle has a negative curvature in DFT, and was followed down on both sides. A lower path, or another reaction altogether, may exist. Any barrier between the gas and the path's start wasn't searched for in DFT. Beside those counts, a second search from 26 new starts, with another learned potential, offered DFT two further paths. The lowest product was also sought by a second search, from new starts. Adsorbed forms were then sought again, by 234 relaxations on PET-MAD, this time also keeping those in which a proton passes to a base. DFT relaxed none of the new forms.", "clusters": "A value “on a cluster” is the slab's in HSE06-D3(BJ), plus the named method's less HSE06-D3(BJ)'s on H11NO5Si2, which is cut from each structure around the reacting atoms, with H on its 4 cut bonds. A gas is its own cluster. Those runs are PySCF's, all-electron and scalar-relativistic (X2C), with density fitting and no counterpoise correction. The functionals are in x2c-TZVPPall with added diffuse functions, and the VV10 and rVV10 terms are evaluated on densities that were converged without them. CCSD(T) is on restricted Hartree–Fock orbitals in x2c-TZVPPall, with a frozen core, and without the empty natural orbitals that MP2 and HSE06 hardly fill. MP2 adds those orbitals and the step to x2c-QZVPPall with diffuse functions, without extrapolating. Whatever the cluster leaves out, such as most of a molecule's binding by dispersion, stays the hybrid's. As a test of the cut, the change from r²SCAN+rVV10 to HSE06-D3(BJ) in the barrier differs by 0.10 eV between cluster and slab, or 8% of that value. In six steps of deposition, ωB97M-V's values on a cluster lay a mean 0.07 eV (6%) from its values on the whole slab in our DFT code, mostly binding more, and 0.19 eV (25%) for one adsorption.", "zero_point_terms": "They are harmonic, from the vibrations of 15 atoms at and around the reacting bonds, with all the others held. DFT's are from central differences of 0.03 Å, which soften the turning of an X–H, so that a free H₂'s or HF's reads up to about 200i cm⁻¹. "}, "known_errors": ["Where 17 saddles from the same search were set against experiments, mostly for small molecules on silicon and metals, r²SCAN+rVV10's energy from the gas was off by 0.38 eV on average (70% of their mean size), and too low in 16. Against seven measured activation energies of eliminations from silanes, halodisilanes and germanes in the gas, r²SCAN+rVV10 with zero-point terms was off by 0.18 eV on average (8%), and missed our mark on the changes between like reactions (0.28 eV off, or about 100% of their mean size). On those molecules ωB97M-V (7%) and CCSD(T) (5%) met our marks. The highest step of one atom's removal didn't predict the measured activation energies of eight whole etches of Si and SiO₂, and missed our mark. Three of those, all by halogens or their atoms, had a stage for which no path to a stable product was found, and the other five were off by 0.8 eV on average (about 80%). These checks, and any counts of repeated searches, are from calculations in our DFT code, another code. The quickest 26 of 28 steps that were searched afresh in both codes had the same sort of outcome, though in one a search found only a part of the path. Their r²SCAN+rVV10 barriers and other energies differed by a mean 0.018 eV (under 2%), and by at most 0.05 eV but for two reaction energies (0.13 and 0.28 eV), whose searches probably found different products. The other 2 weren't compared.", "In a random 44 steps with a whole barrier, a harder search from another seed moved that by a mean 0.04 eV (3%), and lowered no highest saddle by over 0.05 eV, but in two it found only a barrier 0.3 or 0.5 eV (5 or 48%) higher. Of eight with a partial or stray path, it lowered one by 1.05 eV (75% of those barriers' mean). Of 11 with no barrier, it gave a saddle in one. ", "Energies are electronic ones, extrapolated to no smearing, with no zero-point, thermal or entropy terms and no spin–orbit coupling. They hold for this slab and coverage, and the slab's size wasn't varied for this case.", "A lower adsorbed form may still lie nearby. "], "reacting_bonds": {"mechanism_searched": "The reacting Si atom gains OH, and the O atom from which it parts gains H. The proton goes by way of NH₃, which takes it and gives up one of its own.", "site_and_mechanism": "by a relay", "bonds_to_form": ["Si85–O148", "N151–H149", "O78–H152"], "bonds_to_break": ["O148–H149", "N151–H152", "Si85–O78"]}, "outcome": "Two saddles were found on the path. The step's largest rise is from the path's start to the products apart.", "values": [{"quantity": "barrier", "definition": "The energy of saddle 2 less that of the path's start. It's the path's largest rise from a minimum to a later saddle.", "eV": {"r²SCAN+rVV10": 1.23, "CCSD(T) on a cluster": 1.51, "HSE06-D3(BJ)": 1.48, "rev-vdW-DF2": 1.36, "RPBE": 1.98, "ωB97M-V on a cluster": 1.45}, "agreement": "The slab's 3 methods with dispersion span 0.25 eV, or 20% of r²SCAN+rVV10's value.", "zero_point_term_to_add_eV": {"r²SCAN+rVV10": -0.03}}, {"quantity": "saddle's energy from the gas", "definition": "The energy of saddle 2 less that of the reactants apart. It's negative where the saddle lies below the gas's level.", "eV": {"r²SCAN+rVV10": 0.06, "CCSD(T) on a cluster": 0.47, "HSE06-D3(BJ)": 0.36, "rev-vdW-DF2": 0.25, "RPBE": 1.46, "ωB97M-V on a cluster": 0.39}, "agreement": "The slab's 3 methods with dispersion agree on the sign, and span 0.30 eV. RPBE, without dispersion, has the same sign as r²SCAN+rVV10.", "zero_point_term_to_add_eV": {"r²SCAN+rVV10": 0.18}}, {"quantity": "reverse barrier", "definition": "The energy of saddle 2 less that of the path's end. It's the largest such rise on the way back from the path's end.", "eV": {"r²SCAN+rVV10": 0.11, "CCSD(T) on a cluster": 0.19, "HSE06-D3(BJ)": 0.14, "rev-vdW-DF2": 0.06, "RPBE": 0.31, "ωB97M-V on a cluster": 0.17}, "agreement": "The slab's 3 methods with dispersion span 0.08 eV, or 73% of r²SCAN+rVV10's value.", "zero_point_term_to_add_eV": {"r²SCAN+rVV10": -0.02}}, {"quantity": "largest rise", "definition": "Each method's own largest rise from one state to a later one, between the reactants and the products, among the states that it calculated. In r²SCAN+rVV10 it's from the path's start to the products apart. In r²SCAN+rVV10 its surface after the step lies 0.43 eV above the lowest product found, so a better way to the gas may need up to that much less.", "eV": {"r²SCAN+rVV10": 1.64, "CCSD(T) on a cluster": 1.68, "HSE06-D3(BJ)": 1.71, "rev-vdW-DF2": 1.69, "RPBE": 1.98, "ωB97M-V on a cluster": 1.67}, "agreement": "The slab's 3 methods with dispersion span 0.07 eV, or 4% of r²SCAN+rVV10's value.", "zero_point_term_to_add_eV": {"r²SCAN+rVV10": -0.1}}, {"quantity": "adsorption energy", "definition": "The energy of the path's start less that of the reactants apart. It's negative where the gas binds, before it reacts. Only places near the reacting sites were searched.", "eV": {"r²SCAN+rVV10": -1.17, "CCSD(T) on a cluster": -1.04, "HSE06-D3(BJ)": -1.11, "rev-vdW-DF2": -1.11, "RPBE": -0.52, "ωB97M-V on a cluster": -1.06}, "agreement": "The slab's 3 methods with dispersion agree on the sign, and span 0.06 eV, or 5% of r²SCAN+rVV10's value. RPBE, without dispersion, has the same sign as r²SCAN+rVV10.", "zero_point_term_to_add_eV": {"r²SCAN+rVV10": 0.21}}, {"quantity": "reaction energy", "definition": "The energy of the products apart less that of the reactants apart. It's negative where the step releases energy. The surface after was relaxed from this path's end, and may not be in its lowest form.", "eV": {"r²SCAN+rVV10": 0.47, "CCSD(T) on a cluster": 0.64, "HSE06-D3(BJ)": 0.59, "rev-vdW-DF2": 0.58, "RPBE": 1.03, "ωB97M-V on a cluster": 0.61}, "agreement": "The slab's 3 methods with dispersion agree on the sign, and span 0.12 eV, or 26% of r²SCAN+rVV10's value. RPBE, without dispersion, has the same sign as r²SCAN+rVV10.", "zero_point_term_to_add_eV": {"r²SCAN+rVV10": 0.11}}, {"quantity": "reaction energy to the lowest product found", "definition": "The same equation's energy, to the lowest product of a separate search over sites and conformers, which a learned potential proposed and DFT relaxed. No path to that product was calculated. This case's series take this value. Its route or site: by a relay. In it O77 is bonded to H152 and Si70; Si85 is bonded to O140, O120, O148 and O78; O148 is bonded to H150 and Si85; H152 is bonded to O77.", "eV": {"r²SCAN+rVV10": 0.04, "HSE06-D3(BJ)": 0.2, "rev-vdW-DF2": 0.16, "RPBE": 0.52}, "agreement": "The slab's 3 methods with dispersion agree on the sign, and span 0.16 eV. RPBE, without dispersion, has the same sign as r²SCAN+rVV10."}, {"quantity": "reaction energy before anything leaves", "definition": "The energy of the path's end less that of the reactants apart.", "eV": {"r²SCAN+rVV10": -0.05, "CCSD(T) on a cluster": 0.28, "HSE06-D3(BJ)": 0.22, "rev-vdW-DF2": 0.19, "RPBE": 1.15, "ωB97M-V on a cluster": 0.22}, "agreement": "The slab's 3 methods with dispersion disagree on the sign, and span 0.27 eV. RPBE, without dispersion, has the opposite sign to r²SCAN+rVV10. CCSD(T) on a cluster has the opposite sign to r²SCAN+rVV10. ωB97M-V on a cluster has the opposite sign to r²SCAN+rVV10.", "zero_point_term_to_add_eV": {"r²SCAN+rVV10": 0.19}}, {"quantity": "desorption energy of what leaves", "definition": "The energy of the products apart less that of the path's end. It includes the surface's relaxation afterwards, and no barrier to it was searched for. In r²SCAN+rVV10 its surface after the step lies 0.43 eV above the lowest product found, so a better way to the gas may need up to that much less.", "eV": {"r²SCAN+rVV10": 0.51, "CCSD(T) on a cluster": 0.36, "HSE06-D3(BJ)": 0.37, "rev-vdW-DF2": 0.4, "RPBE": -0.12, "ωB97M-V on a cluster": 0.39}, "agreement": "The slab's 3 methods with dispersion agree on the sign, and span 0.14 eV, or 27% of r²SCAN+rVV10's value. RPBE, without dispersion, has the opposite sign to r²SCAN+rVV10.", "zero_point_term_to_add_eV": {"r²SCAN+rVV10": -0.08}}], "rate_constants": {"about": "log₁₀ of rates in s⁻¹ over one saddle at one site, by harmonic transition-state theory. Each takes its method's energies, and r²SCAN+rVV10's quantum vibrations of the atoms that the zero-point terms cover, with those under 50 cm⁻¹ raised to that. The spread is that of the methods with dispersion. It isn't the whole error, since tunnelling, other paths, anharmonic motion and the other atoms' entropy are left out. None is given where a barrier is too low for the theory, or from a molecule that the method binds by under 3kT. They haven't been checked against measurements, and aren't rates of growth or etching.", "tables": [{"of": "From the path's start over saddle 2. The molecule can desorb instead, so this doesn't rank gases by how readily they react. The products lie above this saddle, so the whole step can be far slower.", "rates": [{"celsius": 25, "log10_per_second": {"r²SCAN+rVV10": -8.7, "CCSD(T) on a cluster": -13.5, "HSE06-D3(BJ)": -12.9, "rev-vdW-DF2": -10.9, "RPBE": -21.4, "ωB97M-V on a cluster": -12.4}, "spread_in_decades": 4.8}, {"celsius": 250, "log10_per_second": {"r²SCAN+rVV10": -0.1, "CCSD(T) on a cluster": -2.9, "HSE06-D3(BJ)": -2.5, "rev-vdW-DF2": -1.4, "RPBE": -7.4, "ωB97M-V on a cluster": -2.3}, "spread_in_decades": 2.8}, {"celsius": 600, "log10_per_second": {"r²SCAN+rVV10": 4.4, "CCSD(T) on a cluster": 2.8, "HSE06-D3(BJ)": 3.0, "rev-vdW-DF2": 3.7, "RPBE": 0.1, "ωB97M-V on a cluster": 3.1}, "spread_in_decades": 1.6}]}, {"of": "Backwards from the path's end over saddle 2. The molecule can desorb instead, so this doesn't rank gases by how readily they react.", "rates": [{"celsius": 25, "log10_per_second": {"r²SCAN+rVV10": 10.5, "CCSD(T) on a cluster": 9.1, "HSE06-D3(BJ)": 9.9, "rev-vdW-DF2": 11.2, "RPBE": null, "ωB97M-V on a cluster": 9.5}, "spread_in_decades": 2.1}, {"celsius": 250, "log10_per_second": {"r²SCAN+rVV10": 11.1, "CCSD(T) on a cluster": 10.2, "HSE06-D3(BJ)": 10.7, "rev-vdW-DF2": 11.5, "RPBE": null, "ωB97M-V on a cluster": 10.5}, "spread_in_decades": 1.3}, {"celsius": 600, "log10_per_second": {"r²SCAN+rVV10": 11.3, "CCSD(T) on a cluster": 10.8, "HSE06-D3(BJ)": 11.1, "rev-vdW-DF2": 11.6, "RPBE": null, "ωB97M-V on a cluster": 11.0}, "spread_in_decades": 0.8}]}]}, "notes": ["Where two minima follow each other on the path, the saddle between them wasn't located. They can differ in conformation or in bonding."], "states": {"about": "All of these are r²SCAN+rVV10's, unless a key names another method. An atom's number is its place in the cell, and a bonded neighbour is any atom within about 1.3 times the sum of the covalent radii, which at a saddle can be a mere contact. Energies count from the surface before the step, with any arriving gas far away. An imaginary wavenumber is from DFT's curvature along a direction that the optimiser's model gave, so its size is roughly a lower limit. Stiff vibrations are the harmonic ones above 1300 cm⁻¹, of the atoms around the reacting bonds alone. A slab's gap and edges are those of the whole thin slab at its k-points, surface states and underside included, so they aren't the material's own. Where a molecule has no bound empty level, its LUMO is a state of its box. The dipole is the whole cell's, and is positive where its positive end is on top. Bader's charges are from VASP's smooth valence density, in basins that critic2 found, and in tests lay up to 0.23 e from those of our DFT code (about 6% of Si's, and 10% of H's). ", "in_order": [{"state": "the surface before the step", "is": "a minimum", "lengths_Å": {"Si85–O78": 1.62}, "stiff_vibrations_per_cm": [3423, 3573], "bonded_neighbours_Å": {"O78": "Si66 1.62, Si85 1.62", "Si85": "O140 1.62, O78 1.62, O77 1.62, O120 1.64"}, "bader_charges_e": {"O78": -1.63, "Si85": 3.23}, "gap_eV": {"r²SCAN+rVV10": 6.46, "HSE06-D3(BJ)": 7.64}, "band_edges_from_the_vacuum_eV": {"r²SCAN+rVV10": {"highest_filled": -8.38, "lowest_empty": -1.92}, "HSE06-D3(BJ)": {"highest_filled": -9.3, "lowest_empty": -1.66}}, "dipole_e_Å": -0.07, "angles_deg": {"Si85–O78–Si66": 138}}, {"state": "the first arriving gas", "is": "a molecule of H₂O", "lengths_Å": {"O148–H149": 0.96}, "stiff_vibrations_per_cm": [1629, 3778, 3882], "bonded_neighbours_Å": {"O148": "H149 0.96, H150 0.96", "H149": "O148 0.96"}, "bader_charges_e": {"O148": -1.25, "H149": 0.62}, "homo_lumo_gap_eV": {"r²SCAN+rVV10": 7.19, "HSE06-D3(BJ)": 7.95}}, {"state": "the second arriving gas", "is": "a molecule of NH₃", "lengths_Å": {"N151–H152": 1.01}, "stiff_vibrations_per_cm": [1663, 1665, 3449, 3570, 3574], "bonded_neighbours_Å": {"N151": "H153 1.01, H152 1.01, H154 1.01", "H152": "N151 1.01"}, "bader_charges_e": {"N151": -1.23, "H152": 0.41}, "homo_lumo_gap_eV": {"r²SCAN+rVV10": 6.21, "HSE06-D3(BJ)": 6.75}}, {"state": "the path's start", "is": "a minimum", "energy_eV": -1.17, "lengths_Å": {"Si85–O148": 4.47, "N151–H149": 1.77, "O78–H152": 4.83, "O148–H149": 1.0, "N151–H152": 1.01, "Si85–O78": 1.61}, "bonded_neighbours_Å": {"O78": "Si85 1.61, Si66 1.62", "Si85": "O78 1.61, O77 1.62, O140 1.62, O120 1.64", "O148": "H150 0.97, H149 1.00", "H149": "O148 1.00", "N151": "H152 1.01, H154 1.02, H153 1.02", "H152": "N151 1.01"}, "bader_charges_e": {"O78": -1.63, "Si85": 3.23, "O148": -1.34, "H149": 0.67, "N151": -1.3, "H152": 0.45, "sum over the atoms from the gas": 0.06}, "gap_eV": {"r²SCAN+rVV10": 5.84, "HSE06-D3(BJ)": 6.92}, "dipole_e_Å": 0.16}, {"state": "saddle 1", "is": "a saddle", "energy_eV": -0.12, "lengths_Å": {"Si85–O148": 1.81, "N151–H149": 1.16, "O78–H152": 3.51, "O148–H149": 1.36, "N151–H152": 1.02, "Si85–O78": 1.66}, "angles_deg": {"H149–O148–Si85": 124, "O78–Si85–O148": 102, "O148–H149–N151": 177, "H152–N151–H149": 111, "N151–H152–O78": 89, "Si85–O78–H152": 97}, "bonded_neighbours_Å": {"O78": "Si66 1.60, Si85 1.66", "Si85": "O78 1.66, O140 1.71, O77 1.71, O120 1.73, O148 1.81", "O148": "H150 0.96, Si85 1.81", "H149": "N151 1.16", "N151": "H153 1.01, H152 1.02, H154 1.03, H149 1.16", "H152": "N151 1.02"}, "bader_charges_e": {"O78": -1.63, "Si85": 3.24, "O148": -1.4, "H149": 0.6, "N151": -1.33, "H152": 0.51}, "gap_eV": {"r²SCAN+rVV10": 5.64, "HSE06-D3(BJ)": 6.52}, "dipole_e_Å": 0.85}, {"state": "intermediate 1", "is": "a minimum", "energy_eV": -0.15, "lengths_Å": {"Si85–O148": 1.74, "N151–H149": 1.08, "O78–H152": 3.09, "O148–H149": 1.56, "N151–H152": 1.02, "Si85–O78": 1.67}}, {"state": "intermediate 2", "is": "a minimum", "energy_eV": -0.15, "lengths_Å": {"Si85–O148": 1.72, "N151–H149": 1.02, "O78–H152": 1.71, "O148–H149": 3.65, "N151–H152": 1.06, "Si85–O78": 1.8}}, {"state": "saddle 2", "is": "a saddle", "energy_eV": 0.06, "lengths_Å": {"Si85–O148": 1.68, "N151–H149": 1.02, "O78–H152": 1.14, "O148–H149": 3.72, "N151–H152": 1.41, "Si85–O78": 2.02}, "angles_deg": {"H149–O148–Si85": 55, "O78–Si85–O148": 165, "O148–H149–N151": 110, "H152–N151–H149": 106, "N151–H152–O78": 167, "Si85–O78–H152": 96}, "imaginary_wavenumber_per_cm": 304, "bonded_neighbours_Å": {"O78": "H152 1.14, Si66 1.64, Si85 2.02", "Si85": "O77 1.65, O140 1.68, O148 1.68, O120 1.69, O78 2.02", "O148": "H150 0.96, Si85 1.68", "H149": "N151 1.02", "N151": "H153 1.02, H154 1.02, H149 1.02", "H152": "O78 1.14"}, "bader_charges_e": {"O78": -1.53, "Si85": 3.23, "O148": -1.46, "H149": 0.47, "N151": -1.27, "H152": 0.62}, "gap_eV": {"r²SCAN+rVV10": 5.63, "HSE06-D3(BJ)": 6.79}, "dipole_e_Å": 0.35}, {"state": "the path's end", "is": "a minimum", "energy_eV": -0.05, "lengths_Å": {"Si85–O148": 1.63, "N151–H149": 1.02, "O78–H152": 1.01, "O148–H149": 3.98, "N151–H152": 1.72, "Si85–O78": 2.79}, "bonded_neighbours_Å": {"O78": "H152 1.01, Si66 1.61", "Si85": "O148 1.63, O140 1.63, O77 1.64, O120 1.66", "O148": "H150 0.97, Si85 1.63", "H149": "N151 1.02", "N151": "H153 1.01, H154 1.01, H149 1.02", "H152": "O78 1.01"}, "bader_charges_e": {"O78": -1.52, "Si85": 3.22, "O148": -1.49, "H149": 0.44, "N151": -1.26, "H152": 0.68}, "gap_eV": {"r²SCAN+rVV10": 6.23, "HSE06-D3(BJ)": 7.25}, "dipole_e_Å": 0.35}, {"state": "the surface after the step", "is": "a minimum", "lengths_Å": {"Si85–O148": 1.61, "O78–H152": 0.98, "Si85–O78": 3.07}, "stiff_vibrations_per_cm": [3386, 3475, 3561, 3791], "bonded_neighbours_Å": {"O78": "H152 0.98, Si66 1.62", "Si85": "O148 1.61, O140 1.62, O77 1.64, O120 1.67", "O148": "H150 0.97, Si85 1.61", "H152": "O78 0.98"}, "bader_charges_e": {"O78": -1.5, "Si85": 3.22, "O148": -1.5, "H152": 0.68}, "gap_eV": {"r²SCAN+rVV10": 6.35, "HSE06-D3(BJ)": 7.53}, "band_edges_from_the_vacuum_eV": {"r²SCAN+rVV10": {"highest_filled": -8.11, "lowest_empty": -1.75}, "HSE06-D3(BJ)": {"highest_filled": -9.03, "lowest_empty": -1.5}}, "dipole_e_Å": 0.08}, {"state": "the leaving gas", "is": "a molecule of NH₃", "lengths_Å": {"N151–H149": 1.01}, "stiff_vibrations_per_cm": [1661, 1662, 3443, 3564, 3565], "bonded_neighbours_Å": {"H149": "N151 1.01", "N151": "H154 1.01, H153 1.01, H149 1.01"}, "bader_charges_e": {"H149": 0.39, "N151": -1.2}, "homo_lumo_gap_eV": {"r²SCAN+rVV10": 6.21, "HSE06-D3(BJ)": 6.76}}]}, "structures": {"about": "Positions in Å of the reacting groups and the atoms that hold them, with the vacuum along +z. The minima and saddles are r²SCAN+rVV10's. The slab is periodic in its plane, so two bonded atoms may be printed a cell apart.", "the path's start": "Si66 4.19 1.07 12.54; O77 1.59 -1.09 12.96; O78 3.70 0.21 13.82; Si85 2.46 -0.71 14.27; O120 1.48 0.14 15.26; O140 3.19 -1.95 15.02; O148 3.92 2.50 17.02; H149 4.06 1.52 17.19; H150 3.11 2.57 16.49; N151 4.32 -0.18 17.58; H152 4.31 -0.24 18.59; H153 3.57 -0.80 17.25; H154 5.19 -0.59 17.27", "saddle 1": "Si66 4.18 1.05 12.47; O77 1.65 -1.06 13.15; O78 3.82 0.33 13.86; Si85 2.60 -0.59 14.50; O120 1.39 0.58 14.89; O140 3.51 -2.03 14.56; O148 2.90 -0.47 16.27; H149 4.11 -0.14 16.82; H150 2.22 0.11 16.64; N151 5.17 0.10 17.24; H152 5.50 0.99 16.87; H153 5.19 0.10 18.25; H154 5.78 -0.63 16.84", "saddle 2": "Si66 4.14 0.94 12.57; O77 1.56 -1.11 13.15; O78 3.66 0.19 13.94; Si85 2.18 -0.97 14.67; O120 1.73 0.49 15.38; O140 3.52 -1.88 15.10; O148 1.18 -1.89 15.67; H149 4.28 -0.16 16.77; H150 0.24 -1.73 15.54; N151 4.37 0.74 16.31; H152 4.08 0.51 14.95; H153 3.65 1.35 16.68; H154 5.27 1.14 16.54", "the path's end": "Si66 4.20 1.01 12.51; O77 1.35 -1.13 13.39; O78 3.89 0.16 13.83; Si85 1.72 -1.16 14.98; O120 1.70 0.41 15.53; O140 3.13 -1.92 15.33; O148 0.64 -1.91 15.95; H149 4.11 -0.20 16.85; H150 -0.28 -1.60 15.85; N151 4.40 0.69 16.45; H152 4.13 0.45 14.76; H153 3.76 1.40 16.79; H154 5.32 0.92 16.81"}, "run_times": ["search for the lowest product with the learned potential PET-MAD and D3(BJ), 2 runs (150 to 154 atoms): 700 to 759 s each on 16 vCPUs (AMD EPYC).", "search for the step's paths with the learned potential PET-MAD and D3(BJ) (154 atoms): 8,700 s on 16 vCPUs (AMD EPYC).", "starts for a second search with the learned potential PET-MAD and D3(BJ) (154 atoms): 397 s on 8 vCPUs (AMD EPYC).", "searches for saddles and their ends with a learned potential, and not DFT (154 atoms): 262 s on one shared H100.", "single points on a second search's paths with the learned potential PET-MAD and D3(BJ) (154 atoms): 540 s on 4 vCPUs (AMD EPYC).", "first guesses at the step's saddles with the learned potential PET-MAD and D3(BJ) (150 atoms): 657 s on 16 vCPUs (AMD EPYC).", "relaxations with a learned potential, and not DFT (150 atoms): 41 s on one shared H100.", "checks of the proposed structures with the learned potential PET-MAD and D3(BJ) (150 atoms): 23 s on 8 vCPUs (AMD EPYC).", "search for adsorbed complexes with the learned potential PET-MAD and D3(BJ), 2 runs (154 atoms): 748 to 950 s each on 16 vCPUs (Intel Xeon).", "single points of a molecule or a capped cluster in HSE06-D3(BJ), ωB97M-V, r²SCAN+rVV10, in a triple-zeta basis, in PySCF, 9 runs (3 to 19 atoms): 8 to 125 s each on 8 vCPUs (AMD EPYC).", "CCSD(T) of a molecule or a capped cluster in a triple-zeta basis, with MP2 in a quadruple-zeta one, in PySCF, 4 runs (3 to 12 atoms): 6 to 116 s each on 8 vCPUs (AMD EPYC).", "CCSD(T) of a molecule or a capped cluster in a triple-zeta basis, with MP2 in a quadruple-zeta one, in PySCF, 5 runs (15 to 19 atoms): 246 to 537 s each on 16 vCPUs (AMD EPYC)."]}